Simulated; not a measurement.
{"formula": "InAlF4", "space_group": "C2/c", "property": "band gap under pressure", "method": {"name": "r²SCAN, from cells of slightly less and more volume with the shape and atoms relaxed, at 0 K", "program": "dft", "known_error": "In our tests of r²SCAN on nine mostly stiff crystals without moments, the gap's dE/d ln V was on average 1.0 eV from the measured one and its dE/dP 7 meV per GPa, though a soft crystal's error per GPa can be many times that."}, "notes": ["The remaining notes are on the crystal's structure and ground state.", "The gap of a halide in r²SCAN is typically 25 to 35% too narrow, by our tests."], "values": {"gap_slope_with_pressure_meV_per_GPa": -88.2, "gap_slope_with_log_volume_eV": 4.15, "least_direct_gap_slope_with_log_volume_eV": 5.24, "hydrostatic_bulk_modulus_GPa": 47.1}, "structure": {"cell": {"a": 13.576, "b": 4.956, "c": 5.133, "beta": 111.31}, "sites": [["In", "4e", 0, 0.2401, 0.25], ["Al", "4c", 0.25, 0.25, 0], ["F", "8f", 0.1158, 0.3527, 0.8809], ["F", "8f", 0.219, 0.0267, 0.6956]], "relaxed_in": "r²SCAN", "starting_structure": "a calculated one from the Alexandria database"}, "ground_state": {"method": "r²SCAN", "program": "dft", "energy_above_hull_meV_per_atom": 22, "band_gap_eV": 2.8, "magnetic_order": "none"}, "notes_on_the_results": {"notes": ["With 2% less and more volume (steps of 0.02 in ln V), and the shape and atoms relaxed, the pressure changes by +0.97 and −0.91 GPa, which is a bulk modulus of 47.1 GPa. Each 1% of volume changes a by 0.37%, b by 0.34% and c by 0.33%, and the angles too.", "The r²SCAN gap changes by −84 meV when squeezed and by +82 meV when stretched, so dE/d ln V is 4.15 eV and dE/dP is −88.2 meV per GPa.", "The least direct gap changes by −107 meV when squeezed and by +103 meV when stretched, so its dE/d ln V is 5.24 eV and its dE/dP is −111.2 meV per GPa."]}, "run_times": {"this_property": ["r²SCAN relaxation in a fixed cell, 7 runs (12 atoms, 243 k-points): from 7 s (1 step) to 22 s (6 steps) on 16 vCPUs (AMD EPYC), summing to 97 s.", "r²SCAN single point with band energies, 3 runs (12 atoms, 60 k-points, bands at 67 k-points): 9 to 16 s each on 4 vCPUs (AMD EPYC), summing to 38 s.", "Together these used 28 vCPU-minutes."]}}